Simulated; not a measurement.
{"material": "amorphous Zn₀.₇Zr₀.₃O₁.₃ on GaN", "family": "amorphous insulators on GaN and silicon carbide", "design": {"channel": "GaN", "host": "Zn", "guest": "Zr", "share": 0.3, "nitrogen": 0}, "what": "one cell of amorphous Zn₀.₇Zr₀.₃O₁.₃", "formula": "Zn37Zr16O69", "method": "Quenched from the melt with the learned potential PET-MAD, which also gave the vibrations, and relaxed with its cell in r²SCAN (our DFT code). The gap with vibrations is from one snapshot, so its difference from the gap at rest is noisy. A gap is at Γ. It passes over one filled level for every 20 anions, and up to as many empty ones that are spread over fewer than ten atoms. The optical permittivity is from r²SCAN in VASP.", "check_against_measurements": {"summary": "Barriers for holes were compared with 18 photoemission values from three groups, mostly of simple oxides on GaN. A change of insulator within one group's values was 0.63 eV off, against 1.03 eV for predicting no change, but among the metal oxides alone it was hardly better than predicting no change. Barriers for electrons failed the same check (1.6 eV off, no better than no change), and oxynitrides, the interface's own dipole and the other properties are unchecked.", "properties": {"barrier for holes": {"bar": "missed, with an error in a change of 0.63 eV, where 0.5 was allowed and predicting no change gives 1.03", "least_change_taken_as_resolved": "0.65 eV"}}, "failed": {"barrier for electrons": "an error in a change of 1.63 eV, against a bar of 0.50 and 1.60 for predicting no change"}}, "known_limit": "Against 12 measured cases on GaN and SiC, ten of this method's conduction edges were within about 0.8 eV, as often high as low. MgO's was about 3 eV too low, and that of an oxide of Al and Ti 1.5 eV too high. So a change in the barrier for electrons between insulators was no better than predicting none.", "caveats": ["By our own rule, a cell is partly crystallised if its cations' strongest Bragg peak is over half a perfect crystal's. Glassy ones have 0.15 to 0.4 of it, and some lie between.", "The hybrid's gaps of these glasses can miss those of real films by about 2 eV either way. Silica's is 9.9 eV against a measured 8.9 (Afanas'ev and Stesmans, 2000), and MgO's barriers on GaN are 2.3 eV for holes and 0.1 for electrons, against a measured 1.2 and 2.8 (Supardan and colleagues, 2019)."], "quench_ps": 15.0, "partly_crystallised": false, "density_g_cm3": 5.434, "optical_permittivity_zz": 4.121, "gap_ev": {"r2scan": 2.697, "hse06": 3.887, "dielectric_dependent_pbe0": 4.551, "dielectric_dependent_pbe0_with_vibrations": 4.297}, "cations": {"Zn": {"anions_around": 4.108, "median_bond_angstrom": 1.992}, "Zr": {"anions_around": 6.25, "median_bond_angstrom": 2.116}}, "largest_force_left_ev_angstrom": 0.01, "structure_from_learned_potential": {"lattice_angstrom": [[11.513, 0.0, 0.0], [0.0, 11.513, 0.0], [0.0, 0.0, 11.513]], "sites_fractional": [["Zr", 0.2013, 0.775, 0.0996], ["O", 0.5387, 0.2448, 0.9664], ["O", 0.7639, 0.0595, 0.2484], ["O", 0.6202, 0.7301, 0.9028], ["Zn", 0.6674, 0.6998, 0.2821], ["O", 0.0387, 0.5717, 0.2004], ["O", 0.2303, 0.7138, 0.6508], ["Zn", 0.8708, 0.1424, 0.901], ["Zn", 0.8984, 0.8876, 0.7147], ["Zr", 0.9149, 0.6943, 0.2052], ["Zr", 0.0605, 0.106, 0.6579], ["O", 0.6612, 0.853, 0.3701], ["O", 0.0725, 0.2185, 0.7908], ["Zn", 0.5801, 0.0727, 0.9663], ["O", 0.0427, 0.3677, 0.0278], ["Zn", 0.5142, 0.5232, 0.4388], ["O", 0.9652, 0.9465, 0.41], ["Zr", 0.757, 0.413, 0.2905], ["O", 0.8869, 0.4833, 0.4184], ["Zn", 0.1282, 0.5891, 0.6019], ["O", 0.773, 0.5717, 0.2173], ["O", 0.2063, 0.8407, 0.4134], ["O", 0.9677, 0.0959, 0.0409], ["Zn", 0.369, 0.8828, 0.4137], ["O", 0.5054, 0.0628, 0.8069], ["O", 0.6751, 0.2421, 0.6816], ["Zn", 0.7681, 0.7237, 0.982], ["O", 0.8196, 0.3024, 0.898], ["O", 0.3595, 0.2421, 0.1727], ["O", 0.5514, 0.6992, 0.166], ["Zn", 0.1118, 0.0252, 0.0077], ["Zn", 0.2323, 0.1863, 0.8352], ["O", 0.878, 0.0569, 0.752], ["O", 0.0562, 0.9312, 0.6731], ["Zn", 0.2059, 0.8811, 0.702], ["Zn", 0.2586, 0.3716, 0.2452], ["O", 0.5418, 0.7855, 0.6574], ["O", 0.2661, 0.0734, 0.3426], ["Zn", 0.2487, 0.6778, 0.3885], ["O", 0.4278, 0.249, 0.6283], ["Zr", 0.3733, 0.0563, 0.1748], ["Zr", 0.828, 0.6222, 0.5204], ["O", 0.1538, 0.6457, 0.9672], ["Zr", 0.4887, 0.2885, 0.2988], ["Zn", 0.5228, 0.8028, 0.0336], ["O", 0.3438, 0.8531, 0.7946], ["Zn", 0.1295, 0.506, 0.0654], ["O", 0.8167, 0.8216, 0.1166], ["Zn", 0.3798, 0.3394, 0.0194], ["O", 0.7207, 0.4961, 0.9373], ["Zn", 0.2933, 0.7013, 0.8769], ["Zn", 0.6861, 0.737, 0.7392], ["O", 0.7342, 0.046, 0.4815], ["O", 0.3988, 0.5941, 0.7991], ["O", 0.2755, 0.6725, 0.2251], ["O", 0.4158, 0.7201, 0.4587], ["Zn", 0.8422, 0.9833, 0.0985], ["Zn", 0.5847, 0.2704, 0.5421], ["O", 0.615, 0.3767, 0.4153], ["O", 0.263, 0.0949, 0.9773], ["O", 0.5152, 0.1593, 0.4277], ["O", 0.9068, 0.6303, 0.0264], ["O", 0.9749, 0.6375, 0.6095], ["O", 0.8413, 0.3328, 0.1484], ["Zn", 0.0118, 0.7405, 0.9331], ["Zr", 0.1167, 0.9454, 0.3127], ["O", 0.1744, 0.5386, 0.4426], ["O", 0.9332, 0.1611, 0.5426], ["O", 0.331, 0.3024, 0.4065], ["Zr", 0.4163, 0.5871, 0.152], ["Zr", 0.6085, 0.0248, 0.3433], ["O", 0.6537, 0.6205, 0.4447], ["Zn", 0.004, 0.2459, 0.1443], ["Zn", 0.7798, 0.1177, 0.632], ["Zn", 0.0472, 0.4856, 0.3426], ["O", 0.7375, 0.0852, 0.0075], ["O", 0.1587, 0.1825, 0.526], ["O", 0.0291, 0.112, 0.2704], ["O", 0.2336, 0.942, 0.1601], ["Zr", 0.3329, 0.136, 0.5302], ["O", 0.3642, 0.734, 0.0279], ["O", 0.4682, 0.9663, 0.0387], ["Zn", 0.5539, 0.5658, 0.8814], ["Zn", 0.819, 0.8708, 0.4538], ["O", 0.054, 0.8156, 0.2063], ["Zn", 0.8952, 0.33, 0.5067], ["Zn", 0.7149, 0.1946, 0.1363], ["O", 0.7894, 0.7996, 0.6056], ["O", 0.1819, 0.4391, 0.6697], ["O", 0.4088, 0.5119, 0.5729], ["Zr", 0.3958, 0.6759, 0.635], ["O", 0.6239, 0.3427, 0.1874], ["O", 0.9466, 0.4873, 0.8404], ["O", 0.5733, 0.4135, 0.7818], ["O", 0.4566, 0.9465, 0.2877], ["O", 0.3453, 0.3122, 0.851], ["O", 0.2492, 0.0773, 0.694], ["O", 0.0982, 0.3363, 0.2782], ["O", 0.1203, 0.8665, 0.9601], ["Zn", 0.6218, 0.3858, 0.0206], ["Zn", 0.2747, 0.416, 0.516], ["Zn", 0.15, 0.2036, 0.362], ["Zn", 0.0387, 0.3785, 0.7491], ["O", 0.7478, 0.5789, 0.6907], ["O", 0.4425, 0.4762, 0.2886], ["O", 0.8275, 0.2691, 0.3678], ["O", 0.2828, 0.4573, 0.1044], ["O", 0.8887, 0.3781, 0.6565], ["O", 0.8748, 0.7713, 0.8373], ["O", 0.5472, 0.1323, 0.2099], ["Zn", 0.9078, 0.624, 0.7613], ["Zn", 0.5854, 0.7734, 0.4943], ["O", 0.4858, 0.4896, 0.019], ["Zr", 0.7559, 0.4047, 0.7696], ["Zn", 0.3568, 0.9781, 0.904], ["Zr", 0.5108, 0.2488, 0.7877], ["Zn", 0.4715, 0.94, 0.6979], ["Zn", 0.3249, 0.4486, 0.7573], ["Zr", 0.8881, 0.4474, 0.0058], ["Zr", 0.8834, 0.1014, 0.3764], ["O", 0.8682, 0.7208, 0.3768], ["O", 0.4116, 0.9782, 0.5466]]}, "structure_after_r2scan": {"lattice_angstrom": [[11.545, -0.07, 0.253], [-0.07, 11.434, -0.128], [0.253, -0.128, 11.542]], "sites_fractional": [["Zr", 0.2014, 0.7724, 0.1025], ["O", 0.5358, 0.2467, 0.9634], ["O", 0.7682, 0.0595, 0.2479], ["O", 0.6233, 0.7284, 0.9031], ["Zn", 0.6643, 0.7031, 0.2769], ["O", 0.0361, 0.5711, 0.1999], ["O", 0.2274, 0.7151, 0.6556], ["Zn", 0.8739, 0.1413, 0.8999], ["Zn", 0.8988, 0.8848, 0.7193], ["Zr", 0.9144, 0.6952, 0.2061], ["Zr", 0.054, 0.1036, 0.6532], ["O", 0.6599, 0.8522, 0.3693], ["O", 0.068, 0.2161, 0.7873], ["Zn", 0.5821, 0.077, 0.9629], ["O", 0.0447, 0.3646, 0.0228], ["Zn", 0.5105, 0.5269, 0.4354], ["O", 0.9666, 0.9524, 0.4167], ["Zr", 0.7574, 0.4133, 0.2926], ["O", 0.8851, 0.4849, 0.4172], ["Zn", 0.1252, 0.5898, 0.6053], ["O", 0.7708, 0.5739, 0.224], ["O", 0.2072, 0.8411, 0.4145], ["O", 0.9651, 0.0951, 0.0389], ["Zn", 0.3714, 0.8771, 0.4136], ["O", 0.5073, 0.0641, 0.8045], ["O", 0.6734, 0.2452, 0.6777], ["Zn", 0.7693, 0.7166, 0.9816], ["O", 0.8218, 0.3019, 0.8951], ["O", 0.3635, 0.2393, 0.176], ["O", 0.5508, 0.7004, 0.1633], ["Zn", 0.1106, 0.0243, 0.0073], ["Zn", 0.2263, 0.1858, 0.8309], ["O", 0.8741, 0.0569, 0.7472], ["O", 0.0568, 0.9299, 0.6738], ["Zn", 0.2069, 0.8873, 0.7059], ["Zn", 0.2647, 0.3757, 0.2495], ["O", 0.5391, 0.7845, 0.6567], ["O", 0.2702, 0.0711, 0.3444], ["Zn", 0.2467, 0.6766, 0.3914], ["O", 0.4271, 0.2487, 0.6299], ["Zr", 0.3775, 0.0528, 0.1819], ["Zr", 0.8253, 0.6271, 0.5195], ["O", 0.1567, 0.6434, 0.9707], ["Zr", 0.4903, 0.2874, 0.2986], ["Zn", 0.5225, 0.8047, 0.0332], ["O", 0.3423, 0.8561, 0.7948], ["Zn", 0.1328, 0.5016, 0.0643], ["O", 0.8144, 0.8181, 0.1193], ["Zn", 0.3774, 0.3341, 0.0181], ["O", 0.7248, 0.4955, 0.9391], ["Zn", 0.2939, 0.7054, 0.8784], ["Zn", 0.6795, 0.7374, 0.7381], ["O", 0.7337, 0.0431, 0.4806], ["O", 0.3973, 0.5944, 0.7978], ["O", 0.2723, 0.6724, 0.2266], ["O", 0.4138, 0.715, 0.4591], ["Zn", 0.8391, 0.9804, 0.0955], ["Zn", 0.5841, 0.275, 0.5415], ["O", 0.6106, 0.3796, 0.4126], ["O", 0.2573, 0.0994, 0.97], ["O", 0.5169, 0.1611, 0.4273], ["O", 0.9071, 0.6274, 0.0297], ["O", 0.9723, 0.6368, 0.6034], ["O", 0.8455, 0.3309, 0.1502], ["Zn", 0.0156, 0.7355, 0.9353], ["Zr", 0.1188, 0.945, 0.3183], ["O", 0.1728, 0.5356, 0.443], ["O", 0.9318, 0.1649, 0.5402], ["O", 0.331, 0.2994, 0.4091], ["Zr", 0.4151, 0.5879, 0.1514], ["Zr", 0.61, 0.0246, 0.3434], ["O", 0.6532, 0.621, 0.4483], ["Zn", 0.0092, 0.2467, 0.1438], ["Zn", 0.7777, 0.1179, 0.631], ["Zn", 0.0478, 0.4881, 0.3416], ["O", 0.7371, 0.0824, 0.0064], ["O", 0.1588, 0.1779, 0.5242], ["O", 0.0352, 0.1117, 0.2694], ["O", 0.2374, 0.9409, 0.1601], ["Zr", 0.3334, 0.1351, 0.5301], ["O", 0.3658, 0.7321, 0.0285], ["O", 0.4685, 0.9681, 0.0359], ["Zn", 0.5494, 0.5663, 0.879], ["Zn", 0.8149, 0.8763, 0.459], ["O", 0.0543, 0.8162, 0.2117], ["Zn", 0.8944, 0.3336, 0.5062], ["Zn", 0.7202, 0.1945, 0.1362], ["O", 0.7887, 0.8021, 0.6113], ["O", 0.1817, 0.4404, 0.6696], ["O", 0.4056, 0.5101, 0.5742], ["Zr", 0.3919, 0.6761, 0.6378], ["O", 0.627, 0.3452, 0.1861], ["O", 0.9544, 0.4931, 0.8406], ["O", 0.5731, 0.4159, 0.7831], ["O", 0.461, 0.943, 0.2868], ["O", 0.3422, 0.3127, 0.8489], ["O", 0.2464, 0.075, 0.6887], ["O", 0.1025, 0.3365, 0.2783], ["O", 0.1237, 0.8628, 0.9652], ["Zn", 0.6202, 0.3882, 0.023], ["Zn", 0.2711, 0.4166, 0.5156], ["Zn", 0.1545, 0.2058, 0.3618], ["Zn", 0.0376, 0.3763, 0.7471], ["O", 0.7474, 0.5779, 0.6932], ["O", 0.4381, 0.4754, 0.2867], ["O", 0.8219, 0.2692, 0.3719], ["O", 0.283, 0.4547, 0.1048], ["O", 0.8907, 0.3794, 0.6584], ["O", 0.883, 0.7702, 0.8427], ["O", 0.5527, 0.1311, 0.2107], ["Zn", 0.9062, 0.6234, 0.758], ["Zn", 0.5823, 0.7734, 0.4934], ["O", 0.4859, 0.4896, 0.0174], ["Zr", 0.7546, 0.4054, 0.7709], ["Zn", 0.3598, 0.9831, 0.9059], ["Zr", 0.5076, 0.2496, 0.7863], ["Zn", 0.4708, 0.9421, 0.6934], ["Zn", 0.3247, 0.446, 0.7524], ["Zr", 0.8915, 0.4431, 0.0013], ["Zr", 0.8854, 0.1043, 0.3739], ["O", 0.8688, 0.7266, 0.3798], ["O", 0.4168, 0.9781, 0.5426]]}, "run_times": ["r²SCAN and HSE06 on the channel's crystal in our DFT code (4 atoms): 11 s on 16 vCPUs (Intel Xeon).", "melt, quench and vibrations of the glass with PET-MAD, 6 runs (122 atoms): 2,888 to 3,012 s each on 4 vCPUs (AMD EPYC).", "r²SCAN relaxation of the glass in our DFT code, 6 runs (122 atoms): 126 to 508 s each on 16 vCPUs (AMD EPYC).", "levels of the glass in our DFT code, once with HSE06 and twice with dielectric-dependent PBE0, 6 runs (122 atoms): 383 to 909 s each on 16 vCPUs (AMD EPYC, Intel Xeon).", "melt and quench of the insulator on the channel with PET-MAD, 10 runs (306 atoms): 651 to 2,883 s each on 16 vCPUs (AMD EPYC, Intel Xeon).", "r²SCAN relaxation of the stack in our DFT code, 10 runs (396 atoms): 434 to 730 s each on 16 vCPUs (AMD EPYC, Intel Xeon)."]}